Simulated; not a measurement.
{"formula": "CsRb3Np2S6", "space_group": "C2/m", "property": "orbital make-up of the electronic states", "method": {"name": "r²SCAN+rVV10, with Löwdin's projections of the states", "program": "our DFT code", "known_error": "In our tests on 61 crystals, our DFT code and VASP agreed within 0.05 eV on a centre and 1 point on a share nine times in ten, but another choice of orbitals often changes a share by 10 to 60% of itself, and typically moves a centre by 0.1 eV, or by 0.3 for an early metal's d and 0.7 for a metal's p."}, "notes": ["Our DFT code projects the states on free atoms' orbitals, made orthogonal by Löwdin's method, and our own script averages over energy, so counts and shares are approximate.", "A shell's centre is the mean energy of the middle 80% of its filled states, over all its element's atoms, and its marks are the means around their 10% and 90% points. Its count includes its share of the bonds, so a formally empty shell has one too.", "Energies are from the valence-band top, and states are counted down to −12 eV, or −17 for Cs 5p, Rb 4p, Np 6d and S 3p. A shell may have gaps between its marks, so its centre is a mean and needn't be a level. Weight in a distant band can pull a mark far out, and the centre too.", "In reality the 5f states of Np are much changed by spin–orbit coupling and by correlation, which are left out, so their figures are only a rough guide.", "The shares of the highest filled and the lowest empty state are means over any states that are degenerate with them. Those within 0.3 eV can differ, since a flatter band nearby can outweigh that state.", "The rest of the states lies in shells that aren't named, such as most elements' outer s, or in no orbital, as between the atoms. Most metals' empty p shells aren't projected on, so their neighbours' counts and shares take in part of that weight.", "The empty d shell of Cs isn't projected on, so the other atoms' shares take in part of that weight.", "The d shell of Np is wide enough to take in part of the neighbours' states, so its weight in the filled states can be too high.", "These states are calculated without spin–orbit coupling, which would split Cs 5p and Rb 4p.", "The remaining notes are on the crystal's structure and ground state.", "A partly filled 5f shell has several states in r²SCAN, and a calculation can end in one that is up to 0.1 eV per atom above the lowest, with another gap and another ranking of the magnetic orders.", "The ground state's moments on neptunium are the spins alone, without the orbital moments that spin–orbit coupling brings. The real moments on neptunium, and their order, may be quite different, or they may vanish.", "r²SCAN puts the filled 5f levels of neptunium too high and the empty ones too low, so the real gap may be much wider than r²SCAN's.", "With spin–orbit coupling a gap in r²SCAN+rVV10 is usually too narrow, so it needn't be nearer the real one than the gap without.", "r²SCAN+rVV10 can choose the wrong magnetic order, or give one to a crystal that really has none."], "structure": {"cell": {"a": 19.477, "b": 4.197, "c": 9.259, "beta": 103.68}, "sites": [["Cs", "2a", 0, 0, 0], ["Rb", "2c", 0, 0, 0.5], ["Rb", "4i", 0.3471, 0, 0.1623], ["Np", "4i", 0.3265, 0, 0.6584], ["S", "4i", 0.1802, 0, 0.1523], ["S", "4i", 0.181, 0, 0.5507], ["S", "4i", 0.4603, 0, 0.7172]], "relaxed_in": "r²SCAN+rVV10", "starting_structure": "a calculated one from the Alexandria database"}, "values": {"filled_shells": {"Cs 5p": {"electrons_per_atom": 6.0, "centre_eV": -7.7, "lower_mark_eV": -8.0, "upper_mark_eV": -6.9}, "Rb 4p": {"electrons_per_atom": 6.0, "centre_eV": -10.87, "lower_mark_eV": -11.6, "upper_mark_eV": -9.9}, "Np 6d": {"electrons_per_atom": 2.3, "centre_eV": null, "lower_mark_eV": null, "upper_mark_eV": -1.3}, "Np 5f": {"electrons_per_atom": 3.9, "centre_eV": -0.82, "lower_mark_eV": -1.8, "upper_mark_eV": -0.2}, "S 3p": {"electrons_per_atom": 4.8, "centre_eV": -1.77, "lower_mark_eV": -3.0, "upper_mark_eV": -0.7}}, "shares_within_0.3_eV_of_the_valence_band_top_percent": {"Np 5f": 55, "S 3p": 40, "Np 6d": 2, "the rest": 3}, "shares_within_0.3_eV_of_the_conduction_band_bottom_percent": {"Np 5f": 84, "S 3p": 8, "Np 6d": 4, "the rest": 3}, "shares_of_the_highest_filled_state_percent": {"S 3p": 48, "Np 5f": 47, "Np 6d": 2, "the rest": 3}, "shares_of_the_lowest_empty_state_percent": {"Np 5f": 83, "S 3p": 8, "Np 6d": 4, "the rest": 5}}, "ground_state": {"method": "r²SCAN+rVV10", "program": "our DFT code", "energy_above_hull_meV_per_atom": 44, "magnetic_order": "antiferromagnetic"}, "notes_on_the_results": {"notes": ["Part of Np 6d lies far down, among the s bands, which pull its lower mark down to −11.8 eV, and can pull its centre too, which comes out at −3.81 eV, so neither is given as a value.", "The highest energy at which Cs 5p holds most of the states is −7.36 eV, and the next band begins 3.80 eV above that. The highest energy at which Rb 4p holds most of the states is −9.51 eV, and the next band begins 1.45 eV above that."]}, "run_times": {"this_property": ["Our DFT code, r²SCAN+rVV10 single point with density of states (24 atoms, 3×3×3 k-mesh, 294-point k-mesh for the density of states, spin-polarised): 25 min on 16 vCPUs (Intel Xeon)."]}}